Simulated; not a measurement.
{"formula": "Mn3CuN", "space_group": "Pm-3m", "property": "surface energy and work function", "of": {"face": "(1 0 0)", "terminations": ["MnCu, with Mn2N at 1.97 Å beneath it as cut", "Mn2N, with MnCu at 1.97 Å beneath it as cut"]}, "method": {"name": "r²SCAN on a slab", "program": "dft", "known_error": "In our r²SCAN tests on four faces of Fe and Ni, work functions were 0.25 to 1.0 eV too low, and Fe's mean surface energy matched measurement; other magnets' are untested."}, "notes": ["The slab was started in the crystal's magnetic order, and no other was tried at the face.", "The surface stress is rough: in our test on one face of a metal, it went from 0.8 to 1.9 N/m with the mesh and the thickness.", "The moments are sizes, for each element's outermost atoms, however deep those lie. Each is within a sphere whose radius is about 0.4 of its atom's shortest bond, so a change in that bond at the face changes the value by that alone.", "The cut breaks 25.8 Mn–Cu (2.78 Å), 25.8 Mn–Mn (2.78 Å) and 6.5 Mn–N (1.97 Å) bonds per nm², for the two new faces together.", "The slab's two sides differ, so its energy and stress are their means, and any pair of numbers is in the order of the terminations.", "The slab is bare and stoichiometric. A learned potential (PET-OMat) chose its cut and starting positions, from which r²SCAN relaxed it, with its middle held. A reconstruction may have been missed, and no other thickness was tried.", "The remaining notes are on the crystal's structure and ground state.", "r²SCAN can give a metal moments that are too large, or that the real one lacks, and can choose the wrong order.", "r²SCAN's large moments on Mn made several metals' volumes over 5% too large in our tests."], "caution": "The crystal's structure or ground state is in some doubt; see the notes after the results.", "values": {"mean_surface_energy_J_per_m2": 1.56, "work_function_eV": [4.13, 3.79], "mean_tensile_surface_stress_averaged_over_directions_N_per_m": 0.8, "outer_atoms_move_out_from_slab_middle_A": [{"Mn": 0.11, "Cu": -0.28}, {"Mn": -0.01, "N": 0.05}], "moment_within_spheres_of_topmost_atoms_μB": [{"Mn": 3.84}, {"Mn": 3.39}], "their_moment_within_spheres_in_the_crystal_μB": [{"Mn": 3.18}, {"Mn": 3.18}]}, "structure": {"cell": {"a": 3.936}, "sites": [["Mn", "3c", 0, 0.5, 0.5], ["Cu", "1a", 0, 0, 0], ["N", "1b", 0.5, 0.5, 0.5]], "relaxed_in": "r²SCAN", "starting_structure": "a calculated one from the Materials Project", "slab": {"atoms": 15, "thickness_A": 11.8, "surface_cell": {"a": 3.94, "b": 3.94, "gamma": 90.0}}}, "ground_state": {"method": "r²SCAN", "program": "dft", "energy_above_hull_meV_per_atom": 24, "magnetic_order": "ferromagnetic", "kind_of_order_is_decided_in_this_method": false}, "notes_on_the_results": {"notes": ["The remaining notes are on the crystal's structure and ground state.", "Learned potentials relaxed some other structures of this formula and put them higher, and DFT didn't calculate them, so one may still be lower.", "The magnetic order is undecided, since the lowest states are too close to rank with confidence."]}, "run_times": {"this_property": ["The learned potential PET-OMat, first guess at the structure, which DFT may not use (5 atoms): 8 s on 4 vCPUs (AMD EPYC).", "The learned potential PET-OMat, screening and relaxations of candidate slabs, 3 runs (at most 96 atoms): from 33 s (1 face) to 2.0 min (7 faces) on 16 vCPUs (AMD EPYC), summing to 3.3 min.", "r²SCAN relaxation in a fixed cell, 5 runs (spin-polarised, cell with vacuum): from 35 s (15 atoms, 100 k-points, 6 steps) to 2.3 min (50 atoms, 28 k-points, 5 steps) on 16 vCPUs (AMD EPYC), summing to 6.4 min.", "r²SCAN single point, 6 runs (spin-polarised): from 28 s (15 atoms, 196 k-points, cell with vacuum) to 3.3 min (50 atoms, 60 k-points, cell with vacuum) on 16 vCPUs (AMD EPYC), summing to 8.1 min.", "r²SCAN single point, 3 runs (5 atoms, spin-polarised): from 27 s (3,332 k-points) to 73 s (3,360 k-points) on 4 vCPUs (AMD EPYC), summing to 2.8 min.", "Together these used 4.9 vCPU-hours.", "These runs were for 5 cuts of its faces together."]}}